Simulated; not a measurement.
{"film": "amorphous In–Ga–Zn oxide (In:Ga:Zn = 3:2:1)", "defect": "one H in an oxygen vacancy", "method": "Plane-wave PAW DFT in VASP 6.6.1, with the potentials In_d, Ga_d_GW, Zn, O and H, at 450 eV, in a periodic amorphous cell of about 72 metal atoms, made self-consistent at the one k-point (¼, ¼, ¼). Each run begins with a rough one in PBEsol, which in a charged cell gives a BRMIX warning, as it starts from neutral atoms. Every run is a single point at a structure that r²SCAN relaxed in our DFT code, in a cell that a learned potential had quenched. A defect's structure is a minimum from a search about one site. It needn't be the lowest there, nor its charge the stable one. The cell has one defect for about 100 O, and a uniform background cancels any charge. Its O are matched to the perfect film's by the least movement, which also names any vacant site, and a distance from the defect is from the nearest of that site and its H. r²SCAN and LAK are meta-GGAs, and HSE06 is a screened hybrid. A shift is a core electron's binding energy, as XPS sees it, less its element's mean in the perfect cell. An initial-state shift has no hole, and is that of the depth of r²SCAN's 1s level, for the metals too. A shift with the hole comes from the cost in total energy of taking an electron from one atom's O 1s, In 3d, Ga 2p or Zn 2p shell and out of the cell, while the valence electrons relax, without spin, and the atoms and the other core electrons are held. That cost less the 1s level's depth is set against its mean over eight O, or two atoms of that metal, drawn at random from the perfect cell, and the difference is added to the initial-state shift. A defect's cell is aligned with the perfect one on the levels of the half of the atoms that lie furthest from the defect. The atoms described are any hydroxyl's O, the nearest metal to any H on metal and, where electrons are trapped, the nearby metal or pair of metals whose spheres gain most s electrons in r²SCAN. Beside an H, those must also match the metals that hold the electrons in our DFT code. If that leaves no O or no metal, the most changed one is added, which is that within 4 Å whose 1s level the defect moves most, up or down. In, Ga and Zn count as bonded to O within 2.65, 2.35 and 2.5 Å, and to H within 2.45, 2.2 and 2.25, and H to O within 1.3.", "film's_making": "The film is modelled by 8 cubic, periodic and stoichiometric cells of 174 atoms, with no surface and no hydrogen of their own. A learned potential cooled each from a melt, at 10 K/ps from 1,900 to 700 K, at no pressure. r²SCAN relaxed the cells to zero pressure, though a cube keeps a shear stress of about 1 GPa, and aged them: it put a vacancy (neutral, and +2) or a proton at each O, or a hydride beside each metal atom, relaxed, undid that and relaxed again, and kept any form that was over 0.04 eV lower with no O–O or metal–metal bond. A wider search can still find lower ones. A sputtered or ALD film isn't made so, and its structure may differ.", "known_errors": "An initial-state shift can have the wrong sign beside a defect: in our first 450 or so defects, r²SCAN's hole added 0.4 to 1.0 eV at a hydroxyl, and took 0.3 to 1.0 eV from a metal with trapped electrons, 0.2 ± 0.1 from a hydride's metal and 0.1 ± 0.2 from an O beside a vacancy. Beside a charged defect that was alone, with no free carriers, the shifts would be roughly 0.2 eV higher for each positive charge and lower for each negative one, which can be 100% of them, and that isn't added. The few drawn atoms leave the zero of the shifts with a hole unsure by about 0.04 eV, or 8% of a shift of 0.5 eV. In five defects' cells, a cutoff of 600 eV or four k-points moved r²SCAN's shifts by at most 0.01 eV, or 2% of their mean size. Between gases, such shifts were within about 5% of those of PySCF with all electrons, though each metal had only two or three gases. No larger cell was tried, and no second code has repeated a film.", "lab_check": "Against hydroxyls' measured O 1s shifts in eight crystalline hydroxides and oxyhydroxides, r²SCAN's were 14% (0.16 eV) off on average, mostly too small, which passes our bar of 25%. LAK's and HSE06's were 12% off. In amorphous InGaZnO₄, ZnGa₂O₄ and ZnAl₂O₄, seven separations of O 1s from a metal's line, less the same in that metal's own oxide, were 92% (0.23 eV) off in r²SCAN, which misses that bar, though the sources themselves scatter by 0.1 to 0.3 eV. The shifts of metal–metal bonds in GaSe and InSe had the right sign and were 33% too small, but are too few for a test. No shift at a vacancy or a hydride was checked.", "series": "XPS shifts: single H atoms in oxygen vacancies in amorphous In–Ga–Zn oxide (In:Ga:Zn = 3:2:1)", "cell": {"name": "cell 2, site 113, from a later search", "atoms_with_no_defect": "In36 Ga24 Zn12 O102", "side_Å": 13.08, "film's_density_g/cm³": 6.15}, "charge": "−1", "hydrogen_is": "H on metal", "metals_about_the_vacant_site_in_the_perfect_film": "In2Ga2", "atoms_within_4_Å_of_the_defect_or_described_below,_by_their_numbers_in_this_cell,_xyz_in_Å": "the vacant site: 1.83 1.31 0.63; H 173: 0.00 0.00 0.00; In 19: 0.14 1.85 0.14; In 14: 1.34 -0.98 -0.89; Ga 48: 1.82 3.29 1.51; Ga 47: 3.91 1.70 -0.48; In 2: 2.95 0.26 2.46; O 90: 3.61 2.87 1.03; O 107: 2.81 0.44 -1.42; O 114: 1.63 1.81 3.04; Zn 64: -2.06 -0.36 1.38; O 110: -0.32 -0.77 -2.42; O 98: -1.30 1.32 1.90; O 146: 1.96 -1.31 1.24; O 165: 4.35 0.35 0.87; Ga 37: -1.53 -1.89 -1.42; O 99: -2.77 -0.62 -0.44; O 126: 0.08 -2.79 -0.73; O 125: -1.14 -1.98 1.77; O 106: -1.80 2.35 -0.52; Ga 53: 0.52 -1.81 2.41; O 136: 0.60 2.20 -2.07; O 147: 3.13 3.03 -1.65; Ga 59: 2.34 1.62 -2.81; O 134: 1.03 4.69 0.39; In 9: -0.72 1.18 -3.40; In 4: -0.30 1.28 3.75; Ga 56: 4.97 2.87 2.24; O 104: 0.83 -0.67 3.79; In 27: 1.18 4.24 -1.82; O 96: 2.24 4.29 3.12; O 123: 4.25 1.91 3.66; O 78: 2.21 -2.16 -2.43", "about_this_form": ["Its H is bonded as at charge +1, and metals nearby trap the two further electrons. Except in Ga-rich films with no In, such forms nearly always lie over their site's form at +1 in HSE06, even with the Fermi level at the conduction edge."], "atoms": [{"line": "O 1s of atom 99", "is": "the most changed O within 4 Å", "neighbours_(and_how_many_O_each_metal_has)": "Zn at 1.97 Å (4 O), Ga at 2.03 Å (5 O), In at 2.06 Å (4 O), In at 2.30 Å (6 O)", "from_the_defect_Å": 2.88, "in_the_perfect_film": "In at 2.02 Å (5 O), Zn at 2.05 Å (5 O), Ga at 2.06 Å (6 O), In at 2.18 Å (6 O)", "moved_from_there_Å": 0.37, "initial-state_shift_in_r²SCAN_eV": 0.79, "of_which_the_change_from_the_perfect_film_eV": 0.61, "shift_with_the_hole_eV": {"r²SCAN": 0.74, "LAK": 0.76, "HSE06": 0.79}}, {"line": "In 3d of atom 19", "is": "a metal with a share of the trapped electrons", "neighbours": "O at 2.10, 2.28 and 2.33 Å; H at 1.86 Å; nearest metal Ga at 2.60 Å", "from_the_defect_Å": 1.84, "in_the_perfect_film": "O at 2.06, 2.09, 2.16, 2.20, 2.21 and 2.41 Å; nearest metal Ga at 3.05 Å", "moved_from_there_Å": 0.39, "s_electrons_gained_in_r²SCAN": 0.21, "initial-state_shift_in_r²SCAN_eV": 0.29, "of_which_the_change_from_the_perfect_film_eV": 0.42, "shift_with_the_hole_eV": {"r²SCAN": -0.33, "LAK": -0.36, "HSE06": -0.38}}, {"line": "Ga 2p of atom 48", "is": "a metal with a share of the trapped electrons", "neighbours": "O at 1.90, 1.94, 1.96 and 2.14 Å; nearest metal In at 2.60 Å", "from_the_defect_Å": 2.17, "in_the_perfect_film": "O at 1.88, 1.89, 1.96, 1.96 and 2.04 Å; nearest metal Zn at 3.00 Å", "moved_from_there_Å": 0.26, "s_electrons_gained_in_r²SCAN": 0.07, "initial-state_shift_in_r²SCAN_eV": 0.51, "of_which_the_change_from_the_perfect_film_eV": 0.06, "shift_with_the_hole_eV": {"r²SCAN": 0.01, "LAK": 0.0, "HSE06": -0.03}}], "other_atoms_within_4_Å": {"columns": "the atom (and its neighbours), its distance from the defect in Å, its initial-state shift in r²SCAN, and the change in that from the perfect film, in eV", "rows": ["In 14 (5 O and 1 H, was 5 O) 1.88 0.23 -0.07", "Ga 47 (5 O, was 6 O) 2.39 -0.20 0.28", "In 2 (5 O, was 6 O) 2.39 0.69 0.54", "O 90 (Ga3) 2.40 0.51 0.30", "O 107 (InGa2) 2.43 0.01 0.14", "O 114 (In2GaZn) 2.48 0.45 0.18", "Zn 64 (4 O, was 5 O) 2.50 0.50 0.45", "O 110 (In3Ga) 2.56 -0.02 -0.22", "O 98 (In3Zn) 2.66 0.44 0.29", "O 146 (In3Ga) 2.66 0.67 0.00", "O 165 (InGa2) 2.71 0.15 0.27", "Ga 37 (5 O, was 6 O) 2.82 0.35 0.62", "O 126 (In2GaZn) 2.88 -0.03 0.36", "O 125 (InGaZn, was Ga2Zn) 2.89 -0.14 0.23", "O 106 (In3, was In4) 3.00 0.02 0.16", "Ga 53 (4 O) 3.06 0.14 0.08", "O 136 (In3Ga) 3.08 0.20 0.12", "O 147 (InGa2Zn) 3.14 -0.54 0.06", "Ga 59 (5 O) 3.48 -0.09 0.08", "O 134 (In2GaZn) 3.49 0.08 -0.31", "In 9 (6 O) 3.67 -0.18 -0.17", "In 4 (6 O) 3.78 0.27 0.07", "Ga 56 (4 O) 3.86 0.47 0.18", "O 104 (In2Ga, was In3Ga) 3.86 0.19 -0.11", "In 27 (6 O) 3.88 -0.10 0.22", "O 96 (Ga2Zn2) 3.91 0.51 0.11", "O 123 (In2GaZn, was InGaZn) 3.93 0.76 0.37", "O 78 (In3Zn) 3.93 0.20 0.00"]}, "initial-state_shifts_in_r²SCAN_of_the_cell's_101_O": {"mean_change_from_the_perfect_film_of_the_18_within_4_Å_eV": 0.14, "greatest_eV": {"here": 0.92, "at_the_same_sites_in_the_perfect_film": 0.97}, "number_over_+0.8_eV": {"here": 3, "at_the_same_sites_in_the_perfect_film": 3}}, "rough_addition_to_the_shifts_beside_the_defect_if_it_were_alone,_with_no_background_or_free_carriers,_as_a_point_charge_in_the_film's_calculated_static_permittivity_eV": -0.18, "mean_seconds_for_one_hole_on_16_vCPUs,_with_the_last_two_starting_from_r²SCAN's_orbitals": {"the start in PBEsol": 237, "r²SCAN": 377, "LAK": 491, "HSE06": 2564}, "run_times": ["r²SCAN ground state, with core levels and field gradients, in VASP, 2 runs (174 atoms): 621 to 671 s each on 16 vCPUs (AMD EPYC, Intel Xeon).", "single points with a core hole in r²SCAN, then LAK, then HSE06, in VASP, 3 runs (174 atoms): 3,227 to 4,290 s each on 16 vCPUs (AMD EPYC, Intel Xeon).", "LAK ground state, with core levels and field gradients, in VASP (174 atoms): 1,145 s on 16 vCPUs (AMD EPYC).", "HSE06 ground state, with core levels and field gradients, in VASP (174 atoms): 4,082 s on 16 vCPUs (AMD EPYC)."]}